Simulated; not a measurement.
{"formula": "La2Co5Si4", "space_group": "Fmmm", "property": "Bader charges", "method": {"name": "r²SCAN, with Bader's analysis of the density", "program": "our DFT code", "known_error": "In our tests on over 100 crystals, our DFT code's and VASP's mean charges of an element differed by 0.01 e in the median, and by about 0.3 e at most, in perchlorates, where our DFT code's match a calculation with all the electrons."}, "notes": ["Sites are numbered by element in the order of the structure's list, and are given only where an element's atoms differ by 0.05 e or more.", "A Bader charge is not an oxidation state: in a salt it's usually smaller, and in an alloy it also counts how the atoms share the space.", "Our own script averages the atoms' charges, and gives any maximum of the density on a bond between two like atoms of a non-metal or metalloid to those atoms.", "Electrons between the atoms, as in an electride, count as an atom's unless the density has a maximum there.", "The remaining notes are on the crystal's structure and ground state.", "r²SCAN puts the magnetic metals Cr, Fe and Co too low in energy beside many of their compounds, so one that has been made can seem unstable, most of all where that element is among its competing phases.", "r²SCAN can give a metal moments that are too large, or that the real one lacks, and can choose the wrong order."], "structure": {"cell": {"a": 5.645, "b": 9.94, "c": 12.281}, "sites": [["La", "8i", 0, 0, 0.3652], ["Co", "4a", 0, 0, 0], ["Co", "8e", 0.25, 0.25, 0], ["Co", "8f", 0.25, 0.25, 0.25], ["Si", "16m", 0, 0.157, 0.1298]], "relaxed_in": "r²SCAN", "starting_structure": "a calculated one from the Alexandria database"}, "values": {"mean_charges_e": {"La": 1.49, "Co": -0.62, "Si": 0.03}, "charges_of_unlike_sites_e": {"Co1": -0.83, "Co2": -0.41, "Co3": -0.72}, "mean_basin_volumes_Å3": {"La": 20.7, "Co": 14.5, "Si": 14.6}}, "ground_state": {"method": "r²SCAN", "program": "our DFT code", "energy_above_hull_meV_per_atom": 63, "magnetic_order": "ferromagnetic"}, "run_times": {"this_property": ["Our DFT code, r²SCAN single point with Bader charges (11 atoms, 640 k-points, spin-polarised): 56 s on 16 vCPUs (AMD EPYC)."]}}